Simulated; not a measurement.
{"formula": "FeTaO4", "space_group": "Pbcn", "property": "Bader charges", "method": {"name": "r²SCAN+U (U = 2.5 eV on Fe), with Bader's analysis of the density", "program": "our DFT code", "known_error": "In our tests on over 100 crystals, our DFT code's and VASP's mean charges of an element differed by 0.01 e in the median, and by about 0.3 e at most, in perchlorates, where our DFT code's match a calculation with all the electrons."}, "notes": ["A Bader charge is not an oxidation state: in a salt it's usually smaller, and in an alloy it also counts how the atoms share the space.", "Our own script averages the atoms' charges, and gives any maximum of the density on a bond between two like atoms of a non-metal or metalloid to those atoms.", "The values leave out spin–orbit coupling.", "The remaining notes are on the crystal's structure and ground state.", "In our tests on oxides, the gap in r²SCAN with a U missed measured ones by 0.5 eV on average, and was about as often too wide as too narrow.", "r²SCAN+U can choose the wrong magnetic order, or give one to a crystal that really has none."], "structure": {"cell": {"a": 4.678, "b": 5.633, "c": 10.066}, "sites": [["Fe", "4a", 0, 0, 0], ["Ta", "4c", 0, 0.332, 0.25], ["O", "8d", 0.2126, 0.2712, 0.0856], ["O", "8d", 0.2276, 0.0381, 0.3293]], "relaxed_in": "r²SCAN+U (U = 2.5 eV on Fe)", "starting_structure": "a calculated one from the Alexandria database"}, "values": {"mean_charges_e": {"Fe": 1.99, "Ta": 3.03, "O": -1.25}, "mean_basin_volumes_Å3": {"Fe": 7.7, "Ta": 9.1, "O": 12.4}}, "ground_state": {"method": "r²SCAN+U", "program": "our DFT code", "energy_above_hull_meV_per_atom": 10, "magnetic_order": "antiferromagnetic"}, "notes_on_the_results": {"notes": ["The remaining notes are on the crystal's structure and ground state.", "The crystal lies 10 meV per atom above another structure of this formula, one from the Materials Project in space group P2/c."]}, "run_times": {"this_property": ["Our DFT code, r²SCAN+U single point with Bader charges (24 atoms, 150 k-points, spin-polarised): 37 s on 16 vCPUs (AMD EPYC)."]}}